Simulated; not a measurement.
{"formula": "Y6SnAs2Te3", "space_group": "C2/m", "property": "optical response and colour of a metal", "method": {"name": "r²SCAN+rVV10", "program": "dft", "known_error": "In our tests on 21 metals, its reflectance near 633 nm missed the measured one by 4 percentage points in the median, but by 19 to 28 in copper, TiN and AuAl₂, and in an earlier test by 38 in VN."}, "notes": ["The spectrum is that of independent particles, without local fields or spin–orbit coupling. The free electrons' damping isn't calculated, but taken as 0.1 eV. The transitions between bands are smeared by 0.1 eV, and their lifetimes, which would smooth peaks and dips, are left out.", "A reflectance is a flat surface's at normal incidence, and the colour is that of its mirror reflection in daylight. They and ε are means over polarisations. The film is free-standing and has that mean ε, and the sunlight is AM1.5G. The sphere is far smaller than the wavelength, and a value for a range is a mean over photon energy.", "The lowest plasmon is taken as the first energy at which ε₁ rises through zero with an ε₂ under 2, or under 5 if that zero is sharp. The strongest peak of energy loss can lie far higher. Over 8 eV ε₁ often grazes zero, so the plasmon can be many eV wide, and another zero could have counted. Its energy hasn't been tested against measurement."], "values": {"unscreened_plasma_energy_of_free_electrons_eV": 3.56, "least_unscreened_plasma_energy_over_polarisations_eV": 3.02, "polarisation_of_plasmon_and_onset": "in the direction in which the crystal conducts best", "lowest_plasmon_eV": 15.7, "interband_onset_eV": null, "reflectance_percent": {"450 nm": 31, "550 nm": 31, "633 nm": 32, "650 nm": 32}, "permittivity_at_633_nm": {"ε1": 6.0, "ε2": 7.7}, "interband_ε2": {"0.5 eV": 8.0, "0.75 eV": 4.0, "1 eV": 3.5, "1.25 eV": 5.7, "1.5 eV": 6.9, "2 eV": 7.5, "3 eV": 7.8, "5 eV": 9.7}, "colour_CIELAB": {"L*": 62, "a*": 2, "b*": 0, "C*": 2}, "sunlight_absorbed_by_an_opaque_piece_percent": 63, "daylight_through_a_10_nm_film_percent": 48, "width_of_hyperbolic_range_eV": 0.06, "absorption_of_a_small_sphere_in_water_um2_per_um3": {"400 to 700 nm": 13, "700 to 1350 nm": 10}, "mean_interband_ε2_from_800_to_2500_nm": 5.1}, "structure": {"cell": {"a": 18.711, "b": 4.25, "c": 8.617, "beta": 104.13}, "sites": [["Y", "4i", 0.1649, 0, 0.1052], ["Y", "4i", 0.1741, 0, 0.5675], ["Y", "4i", 0.4919, 0, 0.7539], ["Sn", "2a", 0, 0, 0], ["As", "4i", 0.3319, 0, 0.6635], ["Te", "2c", 0, 0, 0.5], ["Te", "4i", 0.3343, 0, 0.1675]], "relaxed_in": "r²SCAN+rVV10", "starting_structure": "a calculated one from the Alexandria database"}, "ground_state": {"method": "r²SCAN+rVV10", "program": "dft", "energy_above_hull_meV_per_atom": 16, "magnetic_order": "none"}, "notes_on_the_results": {"notes": ["The free electrons' plasma energy is 3.56 eV (3.9 along b, 3.7 at 35° from a and 3.0 at 21° from c). The plasmon is given for light polarised in the direction in which the crystal conducts best. That polarisation's ε₁ first rises through zero at 1.16 eV, but with an ε₂ of 4.9 that is too damped to count as a plasmon. With such a loss a zero counts only if its width is under a fifth of its energy, and this one's width is 0.39 eV. The lowest zero that is sharp, or has little loss, is the plasmon at 15.70 eV.", "Up to 8 eV, the mean ε₂ of the transitions between bands has a local peak of 10 at 4.8 eV. For light polarised in the direction in which the crystal conducts best, the ε₂ of the transitions between bands is already over 1 at 0.3 eV, the lowest energy that is looked at, so no onset is given. A clear window, in which it stays under 1 just above the plasmon, is looked for only where the plasmon lies under 5 eV.", "At 633 nm, depending on the polarisation, the reflectance runs from 30 to 33%, a contrast of 3 points.", "Between 0.5 and 5 eV, a small sphere of it in water absorbs with its most prominent peak at 1.00 eV, where its cross-section for each volume is 16 μm² per μm³ and ε is −2.8 + 3.7i for the polarisation that absorbs most. By 5 eV that cross-section has risen further, to 42. The sphere's plasmon needs ε₁ near −3.5 and a small ε₂.", "From 0.91 eV to 0.97 eV the crystal is hyperbolic: ε₁ is negative for one polarisation and positive for another, and in both larger in size than ε₂. The loss matters least at 0.94 eV, where ε is −5.6 + 3.9i at 40° from a and 5.0 + 3.6i at 26° from c. Its lower end is set by the positive ε₁, and just beyond it ε is 3.2 + 3.3i at 26° from c. Its upper end is set by the negative ε₁, and just beyond it ε is −3.7 + 3.7i at 40° from a."]}, "run_times": {"this_property": ["r²SCAN+rVV10 single point with independent-particle optics (12 atoms, 200 k-points, 100-point k-mesh for the optics, 202 bands, k·p interpolation between the k-points): 73 s on 16 vCPUs (AMD EPYC)."]}}